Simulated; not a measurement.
{"formula": "ZrNAt", "space_group": "Pmmn", "property": "spin–orbit splittings at the band edges", "method": {"name": "r²SCAN with spin–orbit coupling", "program": "dft", "known_error": "In our tests on 11 semiconductors with no atom heavier than tellurium, r²SCAN's split-off energies were typically 5% under the measured ones (in Carrier and Wei, arXiv:cond-mat/0403409), while its gaps are usually too narrow, and its spin splittings have had only one test against measurement (Sakano et al., arXiv:1205.3005)."}, "notes": ["The bands, and so the gap, were made self-consistent with spin–orbit coupling, with no atom moved.", "The crystal has an inversion, which with time reversal keeps every level twofold, so no band's spins are split.", "The remaining notes are on the crystal's structure and ground state.", "Nearly all the compounds of At from which the hull is built are copies of like elements' compounds, so a missing competing phase is likelier than usual.", "Spin–orbit coupling, left out unless a result names it, is strong in At. In our r²SCAN tests it raised four astatides' formation energies by 0.2 eV per At atom, lowered KAtF₄'s by as much, and narrowed the astatides' gaps by up to 0.9 eV.", "The ground state's two gaps alone don't show whether spin–orbit coupling has inverted the bands.", "With spin–orbit coupling a gap in r²SCAN+rVV10 is usually too narrow, unless the bands are inverted, so it needn't be nearer the real one than the gap without."], "caution": "Some of these results are doubtful; see the notes after them.", "structure": {"origin_choice": 2, "cell": {"a": 3.798, "b": 4.109, "c": 9.714}, "sites": [["Zr", "2a", 0.25, 0.25, 0.0863], ["N", "2b", 0.25, 0.75, 0.0225], ["At", "2b", 0.25, 0.75, 0.6669]], "relaxed_in": "r²SCAN+rVV10", "starting_structure": "a guess, made by putting other elements into another crystal's structure, with its cell estimated from like compounds, by learned potentials and a fit to DFT's volumes"}, "values": {"r²SCAN_gap_without_the_coupling_eV": 1.1, "r²SCAN_gap_with_the_coupling_eV": 0.55, "valence_top_at": "Γ", "conduction_bottom_at": "Γ", "valence_spin_splitting_meV": 0, "valence_spin_splitting_coefficient_α_eV_Å": 0, "conduction_spin_splitting_meV": 0, "conduction_spin_splitting_coefficient_α_eV_Å": 0}, "ground_state": {"method": "r²SCAN+rVV10", "program": "dft", "energy_above_hull_meV_per_atom": 0, "magnetic_order": "none"}, "notes_on_the_results": {"notes": ["In so narrow a gap the coupling may have inverted the bands, which this calculation doesn't check.", "Without the coupling, neither edge is a threefold level that lies clear of the other bands, so no split-off energy is given.", "The remaining notes are on the crystal's structure and ground state.", "At its size, the gap in r²SCAN+rVV10 is typically 20 to 40% too narrow, by our tests, and can be under half the real one."]}, "run_times": {"this_property": ["r²SCAN single point, 2 runs (6 atoms): 11 s (60 k-points) and 19 s (252 k-points) on 4 vCPUs (Intel Xeon).", "r²SCAN single point with band energies, 2 runs (6 atoms, 60 k-points): 16 s (bands at 11 k-points) and 23 s (bands at 102 k-points) on 4 vCPUs (Intel Xeon).", "r²SCAN+SOC single point with band energies (6 atoms, 60 k-points, with a search for the band edges over many further k-points): 57 s on 16 vCPUs (Intel Xeon).", "Together these used 20 vCPU-minutes."]}}